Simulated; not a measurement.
{"formula": "Ti4V2Ga3C3", "space_group": "C2/c", "property": "Bader charges", "method": {"name": "r²SCAN, with Bader's analysis of the density", "program": "our DFT code", "known_error": "In our tests on over 100 crystals, our DFT code's and VASP's mean charges of an element differed by 0.01 e in the median, and by about 0.3 e at most, in perchlorates, where our DFT code's match a calculation with all the electrons."}, "notes": ["A Bader charge is not an oxidation state: in a salt it's usually smaller, and in an alloy it also counts how the atoms share the space.", "Our own script averages the atoms' charges, and gives any maximum of the density on a bond between two like atoms of a non-metal or metalloid to those atoms.", "Electrons between the atoms, as in an electride, count as an atom's unless the density has a maximum there."], "values": {"mean_charges_e": {"Ti": 1.5, "V": 1.22, "Ga": -0.86, "C": -1.96}, "mean_basin_volumes_Å3": {"Ti": 9.5, "V": 9.8, "Ga": 20.3, "C": 12.1}}, "structure": {"cell": {"a": 9.05, "b": 5.228, "c": 13.423, "beta": 103.02}, "sites": [["Ti", "8f", 0.1135, 0.0799, 0.0897], ["Ti", "8f", 0.2183, 0.0851, 0.4102], ["V", "8f", 0.0584, 0.4152, 0.9203], ["Ga", "4e", 0, 0.8915, 0.25], ["Ga", "8f", 0.154, 0.4291, 0.2491], ["C", "4c", 0.25, 0.25, 0], ["C", "8f", 0.0818, 0.2543, 0.5]], "relaxed_in": "r²SCAN", "starting_structure": "a calculated one from the Open Quantum Materials Database"}, "ground_state": {"method": "r²SCAN", "program": "our DFT code", "energy_above_hull_meV_per_atom": 0, "magnetic_order": "none"}, "run_times": {"this_property": ["Our DFT code, r²SCAN single point with Bader charges (24 atoms, 300 k-points): 43 s on 16 vCPUs (Intel Xeon)."]}}